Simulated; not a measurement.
{"formula": "GdRuO4", "space_group": "C2/c", "property": "Mössbauer parameters", "of": {"nucleus": "155Gd"}, "method": {"name": "r²SCAN", "program": "dft", "known_error": "In our tests its isomer shifts missed 17 measured ones by 0.02 mm/s on average, of a range of 0.7."}, "notes": ["The parameters are for atoms at rest. Velocities are for the γ ray of 86.5 keV. The coupling is eQVzz, for the ground level's tabulated quadrupole moment Q of +1270 mb (Stone, IAEA, INDC(NDS)-0833, 2021).", "The isomer shift is against a source in SmPd₃, from the density at the nucleus by a straight line that is fitted to the measured shifts of 17 sites. Thirteen of those sites are in closely related silicides, and none is in an oxide. In our tests on three metals, Vzz was 0.4 to 1.6 times the measured one.", "Spin–orbit coupling is left out, which can move the gradients at and beside Gd. In our tests it moved some heavy elements' by next to nothing, and Bi's in Bi₂Se₃ by over half.", "The gradients are those of the magnetic state, whose order, uneven filling of the orbitals or slight distortion can give a site a gradient or an asymmetry that the structure's symmetry forbids.", "The remaining notes are on the crystal's structure and ground state.", "r²SCAN can choose the wrong magnetic order, or give one to a crystal that really has none."], "caution": "The crystal's structure or ground state is in some doubt; see the notes after the results.", "values": {"sites": {"Gd": {"isomer_shift_mm_per_s": 0.54, "quadrupole_coupling_mm_per_s": -8.16, "Vzz_1e21_V_per_m2": -18.5, "asymmetry": 0.07, "Vzz_axis": "at 35° to its shortest bond (to O)"}}}, "structure": {"cell": {"a": 6.791, "b": 10.847, "c": 5.009, "beta": 127.02}, "sites": [["Gd", "4e", 0, 0.1361, 0.25], ["Ru", "4e", 0, 0.5835, 0.25], ["O", "8f", 0.146, 0.2976, 0.6566], ["O", "8f", 0.2325, 0.4611, 0.2269]], "relaxed_in": "r²SCAN", "starting_structure": "a calculated one from the Open Quantum Materials Database"}, "ground_state": {"method": "r²SCAN", "program": "dft", "energy_above_hull_meV_per_atom": 51, "magnetic_order": "antiferromagnetic"}, "notes_on_the_results": {"notes": ["No hyperfine field is given, since in our tests at Eu and Gd its contact part was 3 to 8 times the whole measured field.", "The remaining notes are on the crystal's structure and ground state.", "The crystal lies 51 meV per atom above another structure of this formula, one built by analogy with a form of SmRuO₄, in space group P2_1/c.", "In its magnetic order, a distortion shifts atoms by up to 0.01 Å, which is averaged out in the structure that is given.", "Without a U, the gap in r²SCAN of a compound with moments on an open d shell can be several times too narrow.", "The ground state leaves out spin–orbit coupling, which is strong on Ru, and can change or remove the moments, and with them the order and any gap."]}, "run_times": {"this_property": ["r²SCAN single point with electric field gradients (24 atoms, 144 k-points, spin-polarised): 88 s on 16 vCPUs (AMD EPYC)."]}}